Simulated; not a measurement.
{"formula": "KPuO(AsO4)", "space_group": "C2/c", "property": "magnetic ground state among collinear orders", "method": {"name": "r²SCAN", "program": "dft", "known_error": "On compounds of Ce, Yb and the actinides in our tests, it told rightly whether a magnet has a net moment or is an antiferromagnet in 29 of 41, and gave moments to 30 of 43 that have no magnetic order."}, "notes": ["The moments are spins alone, and a site's is that within a sphere whose radius is about 0.4 of its atom's shortest bond.", "A label such as O1 counts that element's sites, in the structure's order.", "The values with spin–orbit coupling rest on a further run, with no atom moved and the spins started along c. All the others leave it out. A small change in an actinide's spin doesn't show that the coupling matters little.", "A partly filled 5f shell has several states in r²SCAN, and a calculation can end in one that is up to 0.1 eV per atom above the lowest, with another gap and another ranking of the magnetic orders.", "The moments on plutonium are the spins alone, without the orbital moment, which opposes the spin and is usually as large or larger. The real moments on plutonium, and their order, may be quite different, or they may vanish.", "r²SCAN puts the filled 5f levels of plutonium too high and the empty ones too low, so the real gap may be much wider than r²SCAN's, as it was by 1.5 to 2 eV in our tests of three dioxides.", "With spin–orbit coupling a gap in r²SCAN is usually too narrow, so it needn't be nearer the real one than the gap without."], "caution": "Some of these results are doubtful; see the notes after them.", "values": {"magnetic_order": "ferromagnetic", "kind_of_order_is_decided_in_this_method": false, "net_moment_μB_per_formula_unit": 4.0, "magnetisation_T": 0.36, "site_moments_μB": {"Pu": 3.46, "O1": -0.11}, "with_spin_orbit": {"sizes_of_spin_moments_μB": {"Pu": 3.3}, "net_spin_moment_μB_per_formula_unit": 3.86}, "without_it_on_the_same_k_points": {"sizes_of_spin_moments_μB": {"Pu": 3.46}, "net_spin_moment_μB_per_formula_unit": 4.0}, "list_of_orders": [{"order": "parallel spins", "energy_meV_per_magnetic_atom": 0}, {"order": "spins opposed in none of the Pu–Pu pairs at 3.94 Å, half at 6.15 Å and half at 6.40 Å", "energy_meV_per_magnetic_atom": 0.1}, {"order": "spins opposed in none of the Pu–Pu pairs at 3.94 Å, all at 6.15 Å and all at 6.40 Å", "energy_meV_per_magnetic_atom": 0.4}, {"order": "spins opposed in half of the Pu–Pu pairs at 3.94 Å, none at 6.15 Å and half at 6.40 Å", "energy_meV_per_magnetic_atom": 13.7}, {"order": "spins opposed in all of the Pu–Pu pairs at 3.94 Å, half at 6.15 Å and half at 6.40 Å", "energy_meV_per_magnetic_atom": 25}]}, "structure": {"cell": {"a": 7.41, "b": 9.816, "c": 7.884, "beta": 114.99}, "sites": [["K", "4e", 0, 0.3341, 0.25], ["Pu", "4a", 0, 0, 0], ["As", "4e", 0, 0.6845, 0.25], ["O", "4e", 0, 0.0683, 0.25], ["O", "8f", 0.0911, 0.2163, 0.6276], ["O", "8f", 0.1785, 0.4194, 0.9]], "relaxed_in": "r²SCAN", "starting_structure": "a calculated one from the Alexandria database"}, "ground_state": {"method": "r²SCAN", "program": "dft", "energy_above_hull_meV_per_atom": 10}, "notes_on_the_results": {"notes": ["By their coarse meshes of k-points, the list's energies can be several meV off.", "The magnetic order is undecided, since the lowest states are too close to rank with confidence. One of them has opposed spins and no net moment, and the values are for another. The pairs that O bridges at over 140° are Pu–O–Pu at 3.94 Å (142°).", "This is the lowest state found from ten collinear starts. The list's distances and energies, per Pu, are from rougher runs with fewer k-points, on the structure relaxed from parallel spins. With the full k-points, and relaxed only where that promised a gain, the best other state lies 0.3 meV per Pu higher. The list leaves out further states, from +13.7 up."]}}